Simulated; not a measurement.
{"formula": "MgZn2O3", "space_group": "P-3m1", "property": "refractive index and optical absorption", "method": {"name": "r²SCAN by independent particles, moved to HSE06's gap, without excitons, local fields, phonons or spin–orbit coupling", "program": "dft", "known_error": "In our tests on 54 crystals with direct gaps over 1.2 eV, it missed the refractive index measured below the gap by 3% on average, while Abbe numbers were about a quarter too high, and absorption near the edge was often only half the measured."}, "notes": ["The onsets share the error of HSE06's gap. In our tests on 31 oxides and halides of Zn, Cd, Ga, In, Ge, Sn or Sb, HSE06's gap was nearly always narrower than the measured one, by 0.55 eV on average.", "The remaining notes are on the crystal's structure and ground state.", "The gap in r²SCAN is typically 20 to 30% too narrow, by our tests."], "caution": "The crystal's structure or ground state is in some doubt; see the notes after the results.", "values": {"refractive_index_at_long_wavelengths": 1.92, "electronic_permittivity": 3.7, "refractive_index_at_589_nm": 1.96, "birefringence_at_long_wavelengths": 0.002, "birefringence_at_589_nm": 0.002, "abbe_number": 39, "onset_of_direct_absorption_at_1_per_μm_eV": 4.7, "onset_above_band_gap_eV": 0.94, "onset_of_direct_absorption_at_10_per_μm_eV": 5.06, "direct_absorption_at_589_nm_per_μm": 0, "efficiency_of_an_ideal_solar_cell_0.5_μm_thick_by_direct_absorption_percent": 0.0}, "structure": {"cell": {"a": 3.006, "c": 7.342}, "sites": [["Mg", "1a", 0, 0, 0], ["Zn", "2d", "1/3", "2/3", 0.3317], ["O", "1b", 0, 0, 0.5], ["O", "2d", "1/3", "2/3", 0.8386]], "relaxed_in": "r²SCAN", "starting_structure": "a calculated one from the Alexandria database"}, "ground_state": {"method": "r²SCAN", "program": "dft", "energy_above_hull_meV_per_atom": 68, "magnetic_order": "none"}, "notes_on_the_results": {"notes": ["Every transition is moved up by 1.14 eV, which makes the least direct gap 3.76 eV, as in HSE06. That is also its band gap.", "The transition across r²SCAN's least direct gap, at Γ, is weak: its Kane energy 2|p|²/m is 0.06 eV, as a mean over polarisations (0.09 across c and 0.00 along c). That is summed over the 2 transitions within about 0.03 eV of the lowest. The first transition at that point whose mean Kane energy is 1 eV or more lies 1.05 eV higher.", "Direct absorption that is under 1 per μm, but can still matter in a thick piece, begins at the least direct gap of 3.76 eV.", "The polarisations' onsets lie close together: their spread, from where one reaches 1 per μm to where all do, is 0.01 eV.", "Up to 11 eV, the mean ε₂, smoothed by 0.1 eV, has peaks of 3.5 at 8.5 eV and 4.4 at 10.0 eV.", "The remaining notes are on the crystal's structure and ground state.", "Another structure of this formula, one from Alexandria in space group Cc, lies 21 meV per atom below the crystal."]}, "run_times": {"this_property": ["HSE06 single point with band energies (6 atoms, 144 k-points, bands at 4 k-points): 9 s on 16 vCPUs (AMD EPYC).", "r²SCAN single point with independent-particle optics (6 atoms, 243 k-points, 42 bands, k·p interpolation between the k-points): 19 s on 4 vCPUs (AMD EPYC).", "r²SCAN single point with independent-particle optics (6 atoms, 243 k-points, 1 k-point for the optics, 10 empty bands): 5 s on 4 vCPUs (AMD EPYC).", "Together these used 4.0 vCPU-minutes."]}}